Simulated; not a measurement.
{"formula": "SrScInCl6", "space_group": "P-31c", "property": "relaxed structure and formation energy", "method": {"name": "r²SCAN+rVV10", "program": "dft"}, "notes": ["A learned potential took the relaxation's first steps, and DFT finished it. No distortion of lower symmetry was looked for, except any that an order of spins or orbitals brings, so the crystal may be unstable against one.", "The hull is built from a list of measured and predicted phases of these elements, in the same method. Most of those were relaxed by a learned potential and then loosely by DFT, which in a few left the potential's cell as it was.", "In our tests the cohesive energies of 22 transition metals missed by 0.4 eV per atom on average, and a compound carries its elements' errors in proportion.", "Through its 6 Cl, Sr shares edges with 3 Sc, and corners with 6 In. Through its 6 Cl, Sc shares edges with 3 Sr, and corners with 6 In. Through its 6 Cl, In shares corners with 6 Sr and 6 Sc.", "Our list of phases has no other structure of this formula, so none was compared.", "The gap of a halide in r²SCAN+rVV10 is typically 25 to 35% too narrow, by our tests."], "structure": {"cell": {"a": 7.141, "c": 12.386}, "sites": [["Sr", "2c", "1/3", "2/3", 0.25], ["Sc", "2d", "2/3", "1/3", 0.25], ["In", "2b", 0, 0, 0], ["Cl", "12i", 0.0406, 0.3907, 0.6329]], "relaxed_in": "r²SCAN+rVV10", "before_relaxation": {"source": "a calculated one from the Alexandria database", "space_group": "P-31c", "cell": {"a": 7.188, "c": 13.243}, "sites": [["Sr", "2c", "1/3", "2/3", 0.25], ["Sc", "2d", "2/3", "1/3", 0.25], ["In", "2b", 0, 0, 0], ["Cl", "12i", 0.0411, 0.3885, 0.6399]]}}, "values": {"formation_energy_eV_per_atom": -2.271, "energy_above_hull_meV_per_atom": 48, "cohesive_energy_eV_per_atom": 4.12, "band_gap_eV": 2.71, "gap_is_direct": false, "least_direct_gap_eV": 2.85, "density_g_per_cm3": 2.79, "volume_Å3_per_atom": 30.39, "magnetic_order": "none", "dimensions_of_bonding": 3, "is_polar": false, "nearest_neighbours_Å": {"Sc–Cl": 2.5, "Sr–Cl": 2.88, "In–Cl": 3.13}, "neighbours": {"Sr": "6 Cl at 2.88 Å [SrCl₆ octahedron, angles 73 to 97°]", "Sc": "6 Cl at 2.50 Å [ScCl₆ octahedron, angles 87 to 94°]", "In": "6 Cl at 3.13 Å [InCl₆ octahedron, angles 85 to 95°]", "Cl": "1 Sc at 2.50 Å, 1 Sr at 2.88 Å and 1 In at 3.13 Å"}, "lowest_mixture_of_other_formulas": [{"formula": "ScIn3Cl6", "space_group": "C2/c", "share_of_atoms": 0.37, "formation_energy_eV_per_atom": -1.614, "structure_is_by_analogy": true}, {"formula": "SrCl2", "space_group": "Pnma", "share_of_atoms": 0.333, "formation_energy_eV_per_atom": -2.932, "structure_is_by_analogy": true}, {"formula": "ScCl3", "space_group": "R-3", "share_of_atoms": 0.296, "formation_energy_eV_per_atom": -2.51, "structure_is_from": "the Materials Project"}], "energy_above_that_mixture_meV_per_atom": 48}, "notes_on_the_results": {"notes": ["The formation energy is relative to fcc Sr (ferromagnetic in r²SCAN+rVV10, unlike the real metal; the moments lower that metal by about 8 meV per Sr atom), hcp Sc (ferromagnetic in r²SCAN+rVV10, unlike the real metal; the moments lower that metal by about 40 meV per Sc atom), fcc In and Cl₂ molecules.", "The SrCl₂ in the mixture lies 9 meV per atom below a measured form, which is in space group Fm-3m (COD 1541509).", "No moments survive from a start with parallel spins.", "The band gap is indirect, from Γ to M. The least direct gap lies at Γ."], "on_the_method": {"known_error": "On compounds with a large volume per atom in our tests, it missed measured formation enthalpies by 0.06 eV per atom and volumes by 1.7% on average. Its competing phases and elements may have used any of our builds. Put on one zero, their energies agreed within 0.13 meV per atom in nine of ten, but about one magnetic run in fifty ended in another state."}}, "run_times": {"relaxation_and_ground_state": ["The learned potential PET-MAD, first guess at the structure, which DFT may not use (18 atoms): 10 s on 4 vCPUs (AMD EPYC).", "r²SCAN+rVV10 single point (18 atoms, 32 k-points, spin-polarised): 39 s on 4 vCPUs (Intel Xeon).", "r²SCAN+rVV10 relaxation, 3 runs (18 atoms): from 8 s (32 k-points, 2 steps) to 15 s (32 k-points, 7 steps) on 16 vCPUs (Intel Xeon), summing to 32 s.", "r²SCAN+rVV10 single point with band energies, 2 runs (18 atoms, 32 k-points): 6 s (bands at 25 k-points) and 8 s (bands at 9 k-points) on 16 vCPUs.", "Together these used 16 vCPU-minutes."]}}